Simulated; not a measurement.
{"formula": "CaIr3Ga4", "space_group": "P4/mmm", "property": "optical response and colour of a metal", "method": {"name": "r²SCAN", "program": "dft", "known_error": "In our tests on 21 metals, its reflectance near 633 nm missed the measured one by 4 percentage points in the median, but by 19 to 28 in copper, TiN and AuAl₂, and in an earlier test by 38 in VN."}, "notes": ["The spectrum is that of independent particles, without local fields or spin–orbit coupling. The free electrons' damping isn't calculated, but taken as 0.1 eV. The transitions between bands are smeared by 0.1 eV, and their lifetimes, which would smooth peaks and dips, are left out.", "A reflectance is a flat surface's at normal incidence, and the colour is that of its mirror reflection in daylight. They and ε are means over polarisations. The film is free-standing and has that mean ε, and the sunlight is AM1.5G. The sphere is far smaller than the wavelength, and a value for a range is a mean over photon energy.", "The lowest plasmon is taken as the first energy at which ε₁ rises through zero with an ε₂ under 2, or under 5 if that zero is sharp. The strongest peak of energy loss can lie far higher. Over 8 eV ε₁ often grazes zero, so the plasmon can be many eV wide, and another zero could have counted. Its energy hasn't been tested against measurement."], "values": {"unscreened_plasma_energy_of_free_electrons_eV": 4.64, "least_unscreened_plasma_energy_over_polarisations_eV": 4.24, "polarisation_of_plasmon_and_onset": "across c", "lowest_plasmon_eV": 14.82, "interband_onset_eV": null, "reflectance_percent": {"450 nm": 56, "550 nm": 56, "633 nm": 58, "650 nm": 58}, "permittivity_at_633_nm": {"ε1": -4.7, "ε2": 18}, "interband_ε2": {"0.5 eV": 74, "0.75 eV": 61, "1 eV": 34, "1.25 eV": 25, "1.5 eV": 24, "2 eV": 18, "3 eV": 11, "5 eV": 5.7}, "plasmonic_quality_−ε1/ε2_at_633_nm": 0.26, "colour_CIELAB": {"L*": 80, "a*": 1, "b*": 1, "C*": 1}, "sunlight_absorbed_by_an_opaque_piece_percent": 37, "daylight_through_a_10_nm_film_percent": 25, "width_of_hyperbolic_range_eV": 0.0, "absorption_of_a_small_sphere_in_water_um2_per_um3": {"400 to 700 nm": 17, "700 to 1350 nm": 5.2}, "mean_interband_ε2_from_800_to_2500_nm": 40}, "structure": {"cell": {"a": 4.167, "c": 8.225}, "sites": [["Ca", "1a", 0, 0, 0], ["Ir", "1b", 0, 0, 0.5], ["Ir", "2h", 0.5, 0.5, 0.1495], ["Ga", "4i", 0, 0.5, 0.3226]], "relaxed_in": "r²SCAN", "starting_structure": "a calculated one from the Alexandria database"}, "ground_state": {"method": "r²SCAN", "program": "dft", "energy_above_hull_meV_per_atom": 72, "magnetic_order": "none"}, "notes_on_the_results": {"notes": ["The free electrons' plasma energy is 4.64 eV (4.8 across c and 4.2 along c). The plasmon is given for light polarised across c, where the crystal conducts best. That polarisation's ε₁ first rises through zero at 6.19 eV, but with an ε₂ of 4.5 that is too damped to count as a plasmon. With such a loss a zero counts only if its width is under a fifth of its energy, and this one's width is 5.90 eV. The lowest zero that is sharp, or has little loss, is the plasmon at 14.82 eV.", "Up to 8 eV, the mean ε₂ of the transitions between bands has a local peak of 7.4 at 7.5 eV. For light polarised across c, the ε₂ of the transitions between bands is already over 1 at 0.3 eV, the lowest energy that is looked at, so no onset is given. A clear window, in which it stays under 1 just above the plasmon, is looked for only where the plasmon lies under 5 eV.", "At 633 nm, by axis, ε is −1.3 + 18i across c and −12 + 19i along c. Depending on the polarisation, it reflects 53% across c and 67% along c, a contrast of 14 points.", "The absorption of a small sphere of it in water has no strong, clear peak between 0.5 and 5 eV, but rises to 83 μm² per μm³ by 5 eV. The sphere's plasmon needs ε₁ near −3.5 and a small ε₂.", "From 7.35 eV to 7.52 eV, ε₁ is negative for one polarisation and positive for another. But to count as hyperbolic it has to be larger in size than ε₂ in both, and no such range is 0.05 eV wide. Within that stretch it comes nearest at 7.50 eV, where ε is −0.28 + 6.3i across c and 0.52 + 9.3i along c."]}, "run_times": {"this_property": ["r²SCAN single point with independent-particle optics (8 atoms, 432 k-points, 122 bands, k·p interpolation between the k-points): 80 s on 4 vCPUs (AMD EPYC)."]}}